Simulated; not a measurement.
{"formula": "Y3CrO6", "space_group": "R-3", "property": "relaxed structure and formation energy", "method": {"name": "r²SCAN+U (U = 1 eV on Cr)", "program": "dft", "known_error": "On oxides and halides with a U in our tests, it missed measured formation enthalpies by 0.03 eV per atom and volumes by 1% on average. Its competing phases and elements may have used any of our builds. Put on one zero, their energies agreed within 0.13 meV per atom in nine of ten, but about one magnetic run in fifty ended in another state."}, "notes": ["A learned potential took the relaxation's first steps, and DFT finished it. No distortion of lower symmetry was looked for, except any that an order of spins or orbitals brings, so the crystal may be unstable against one.", "The hull is built from a list of measured and predicted phases of these elements, in the same method. Most of those were relaxed by a learned potential and then loosely by DFT, which in a few left the potential's cell as it was.", "The energies of the metals with a U, and of O₂, F₂ and Cl₂, each have a shift that is fitted to measured formation enthalpies.", "A label such as Cr1 counts that element's sites, in the structure's order.", "The formation energy is relative to hcp Y (ferromagnetic in r²SCAN, unlike the real metal; the moments lower that metal by about 40 meV per Y atom), Cr's fitted energy and O₂'s fitted energy.", "Our list of phases has no other structure of this formula, so none was compared.", "In our tests on oxides, the gap in r²SCAN with a U missed measured ones by 0.5 eV on average, and was about as often too wide as too narrow.", "r²SCAN+U can choose the wrong magnetic order, or give one to a crystal that really has none."], "caution": "Some of these results are doubtful; see the notes after them.", "structure": {"cell": {"a": 9.345, "c": 10.662}, "sites": [["Y", "18f", 0.0426, 0.2676, 0.2017], ["Cr", "3a", 0, 0, 0], ["Cr", "3b", 0, 0, 0.5], ["O", "18f", 0.0279, 0.1841, 0.8868], ["O", "18f", 0.0284, 0.2021, 0.4031]], "relaxed_in": "r²SCAN+U (U = 1 eV on Cr)", "before_relaxation": {"source": "a calculated one from the Alexandria database", "space_group": "R-3", "cell": {"a": 9.437, "c": 10.819}, "sites": [["Y", "18f", 0.0422, 0.2673, 0.2029], ["Cr", "3a", 0, 0, 0], ["Cr", "3b", 0, 0, 0.5], ["O", "18f", 0.0278, 0.1839, 0.8854], ["O", "18f", 0.0283, 0.2039, 0.4035]]}}, "values": {"formation_energy_eV_per_atom": -3.563, "energy_above_hull_meV_per_atom": 30, "band_gap_eV": 3.35, "gap_is_direct": true, "least_direct_gap_eV": 3.35, "density_g_per_cm3": 5.12, "volume_Å3_per_atom": 13.44, "magnetic_order": "ferromagnetic", "kind_of_order_is_decided_in_this_method": false, "net_moment_μB_per_formula_unit": 3.0, "dimensions_of_bonding": 3, "is_polar": false, "nearest_neighbours_Å": {"Cr–O": 2.01, "Y–O": 2.22}, "neighbours": {"Y": "6 O at 2.22 to 2.31 Å", "Cr1": "6 O at 2.01 Å [CrO₆ octahedron]", "Cr2": "6 O at 2.05 Å [CrO₆ octahedron, angles 83 to 97°]", "O1": "1 Cr at 2.01 Å and 3 Y (2 at 2.26 and 1 at 2.28 Å)", "O2": "1 Cr at 2.05 Å and 3 Y (1 at 2.22 and 2 at 2.31 Å)"}, "shortest_distances_of_other_pairs_Å": {"Y–Cr": 3.17, "Y–Y": 3.42}, "lowest_mixture_of_other_formulas": [{"formula": "Y2O3", "space_group": "Ia-3", "share_of_atoms": 0.5, "formation_energy_eV_per_atom": -3.96, "structure_is_from": "the Materials Project"}, {"formula": "YCrO3", "space_group": "Pnma", "share_of_atoms": 0.5, "formation_energy_eV_per_atom": -3.226, "structure_is_from": "the Materials Project"}], "energy_above_that_mixture_meV_per_atom": 30}, "notes_on_the_results": {"notes": ["Another state ties with parallel spins, which are shown by convention.", "The lowest orders that were compared lie within 1 meV per magnetic atom of each other, so in this method the crystal would order only below about 10 K, if at all, unless other pairs of spins couple more strongly.", "Through its 6 O, Y shares edges with 4 Y and 2 Cr, and corners with 4 Y (Y–O–Y 117 to 125°) and 2 Cr. Through its 6 O, each Cr shares edges with 6 Y, and corners with 6 Y.", "The relaxed crystal is itself among the listed phases, one from Alexandria.", "The magnetic order is undecided, since the lowest states are too close to rank with confidence.", "Occupations of the d shells' natural orbitals, out of 1 for each spin, with U = 1 eV on Cr: Cr1, majority 0.98 × 3, 0.30 × 2 and minority 0.24 × 2, 0.09 × 3; Cr2, majority 0.98 × 3, 0.30 × 2 and minority 0.23 × 2, 0.08 × 2, 0.07.", "The band gap is direct, at the zone-boundary point k = (0.5, 0.5, 0). Both edges of the gap belong to the majority spin. Here k is in the reciprocal axes of the conventional cell."]}, "run_times": {"relaxation_and_ground_state": ["The learned potential PET-OMat, first guess at the structure, which DFT may not use (20 atoms): 9 s on 4 vCPUs (AMD EPYC).", "r²SCAN+U single point, 5 runs (20 atoms): from 14 s (54 k-points, light settings) to 22 s (54 k-points, spin-polarised) on 4 vCPUs (AMD EPYC), summing to 90 s.", "r²SCAN+U single point, 8 runs (spin-polarised): from 14 s (20 atoms, 160 k-points) to 3.1 min (40 atoms, 80 k-points) on 16 vCPUs (AMD EPYC), summing to 6.1 min.", "r²SCAN+U relaxation (20 atoms, 54 k-points, spin-polarised, 5 steps): 14 s on 16 vCPUs (AMD EPYC).", "r²SCAN+U single point with band energies, 3 runs (20 atoms, 160 k-points, spin-polarised): from 14 s (bands at 38 k-points) to 21 s (bands at 55 k-points) on 16 vCPUs (AMD EPYC), summing to 51 s.", "Together these used 2.0 vCPU-hours."]}}